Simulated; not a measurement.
{"formula": "MgIr2Si", "space_group": "Cmcm", "property": "Bader charges", "method": {"name": "r²SCAN, with Bader's analysis of the density", "program": "our DFT code", "known_error": "In our tests on over 100 crystals, our DFT code's and VASP's mean charges of an element differed by 0.01 e in the median, and by about 0.3 e at most, in perchlorates, where our DFT code's match a calculation with all the electrons."}, "notes": ["A Bader charge is not an oxidation state: in a salt it's usually smaller, and in an alloy it also counts how the atoms share the space.", "Our own script averages the atoms' charges, and gives any maximum of the density on a bond between two like atoms of a non-metal or metalloid to those atoms.", "Electrons between the atoms, as in an electride, count as an atom's unless the density has a maximum there.", "The values leave out spin–orbit coupling."], "caution": "The crystal's structure or ground state is in some doubt; see the notes after the results.", "values": {"mean_charges_e": {"Mg": 1.63, "Ir": -1.44, "Si": 1.25}, "mean_basin_volumes_Å3": {"Mg": 5.0, "Ir": 21.5, "Si": 9.1}}, "structure": {"cell": {"a": 2.953, "b": 10.66, "c": 7.247}, "sites": [["Mg", "4c", 0, 0.0253, 0.25], ["Ir", "8f", 0, 0.364, 0.0299], ["Si", "4c", 0, 0.7594, 0.25]], "relaxed_in": "r²SCAN", "starting_structure": "a calculated one from the Open Quantum Materials Database"}, "ground_state": {"method": "r²SCAN", "program": "our DFT code", "energy_above_hull_meV_per_atom": 61, "magnetic_order": "none"}, "notes_on_the_results": {"notes": ["The remaining notes are on the crystal's structure and ground state.", "Another structure of this formula, one from Alexandria in space group P4/mmm, lies 37 meV per atom below the crystal."]}, "run_times": {"this_property": ["Our DFT code, r²SCAN single point with Bader charges (8 atoms, 864 k-points): 31 s on 4 vCPUs (AMD EPYC)."]}}